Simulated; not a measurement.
{"formula": "KAg2PSe4", "space_group": "I-42m", "property": "relaxed structure and formation energy", "method": {"name": "r²SCAN+rVV10", "program": "dft"}, "notes": ["A learned potential took the relaxation's first steps, and DFT finished it. No distortion of lower symmetry was looked for, except any that an order of spins or orbitals brings, so the crystal may be unstable against one.", "The hull is built from a list of measured and predicted phases of these elements, in the same method. Most of those were relaxed by a learned potential and then loosely by DFT, which in a few left the potential's cell as it was.", "In our tests the cohesive energies of 22 transition metals missed by 0.4 eV per atom on average, and a compound carries its elements' errors in proportion.", "The formation energy is relative to bcc K, fcc Ag, black P (measured enthalpies usually start from red P or else from white P, which lies higher) and trigonal Se.", "Our list of phases has no other structure of this formula, so none was compared.", "r²SCAN+rVV10 puts Cu's and Ag's filled d levels too high, so such a compound's gap is typically 0.6 to 1.1 eV too narrow, and can close."], "caution": "Some of these results are doubtful; see the notes after them.", "values": {"formation_energy_eV_per_atom": -0.458, "energy_above_hull_meV_per_atom": 2, "cohesive_energy_eV_per_atom": 3.16, "band_gap_eV": 0.65, "gap_is_direct": false, "least_direct_gap_eV": 1.0, "density_g_per_cm3": 4.93, "volume_Å3_per_atom": 25.32, "magnetic_order": "none", "dimensions_of_bonding": 3, "is_polar": false, "nearest_neighbours_Å": {"P–Se": 2.22, "Ag–Se": 2.68, "K–Se": 3.31}, "neighbours": {"K": "8 Se (4 at 3.31 and 4 at 3.48 Å) [KSe₈ triangular dodecahedron]", "Ag": "4 Se at 2.68 Å [AgSe₄, with angles of 96 and 142°]", "P": "4 Se at 2.22 Å", "Se": "1 P at 2.22 Å, 2 Ag at 2.68 Å and 2 K at 3.31 and 3.48 Å"}, "lowest_mixture_of_other_formulas": [{"formula": "KAgPSe3", "space_group": "P2_1/c", "share_of_atoms": 0.75, "formation_energy_eV_per_atom": -0.577, "structure_is_from": "the Materials Project"}, {"formula": "AgSe2", "space_group": "Pa-3", "share_of_atoms": 0.125, "formation_energy_eV_per_atom": -0.088, "structure_is_by_analogy": true}, {"formula": "Ag2Se", "space_group": "P2_12_12_1", "share_of_atoms": 0.125, "formation_energy_eV_per_atom": -0.125, "structure_is_from": "the Materials Project"}], "energy_above_that_mixture_meV_per_atom": 2}, "structure": {"cell": {"a": 6.961, "c": 8.361}, "sites": [["K", "2a", 0, 0, 0], ["Ag", "4d", 0, 0.5, 0.25], ["P", "2b", 0, 0, 0.5], ["Se", "8i", 0.1875, 0.1875, 0.3531]], "relaxed_in": "r²SCAN+rVV10", "before_relaxation": {"source": "a calculated one, made by putting other elements into a structure from the Materials Project or the Crystallography Open Database and relaxing it with the learned potential PET-OMat", "space_group": "I-42m", "cell": {"a": 6.967, "c": 8.954}, "sites": [["K", "2a", 0, 0, 0], ["Ag", "4d", 0, 0.5, 0.25], ["P", "2b", 0, 0, 0.5], ["Se", "8i", 0.1879, 0.1879, 0.3574]]}}, "notes_on_the_results": {"notes": ["With a gap as narrow as this crystal's, r²SCAN+rVV10 can put the wrong valley lowest, as it does in Ge.", "Through its 4 Se, Ag shares corners with 4 Ag (Ag–Se–Ag 133°) and 4 P. Through its 4 Se, P shares corners with 8 Ag. That count leaves out K.", "The relaxed crystal is itself among the listed phases, one from OQMD.", "No moments survive from a start with parallel spins.", "The band gap is indirect, from the zone-boundary point k = (0, 0, 1) to Γ. The least direct gap lies at the zone-boundary point k = (0, 0, 1). Here k is in the reciprocal axes of the conventional cell."], "on_the_method": {"known_error": "On compounds with a large volume per atom in our tests, it missed measured formation enthalpies by 0.06 eV per atom and volumes by 1.7% on average. Its competing phases and elements may have used any of our builds. Put on one zero, their energies agreed within 0.13 meV per atom in nine of ten, but about one magnetic run in fifty ended in another state."}}, "run_times": {"relaxation_and_ground_state": ["The learned potential PET-MAD, first guess at the structure, which DFT may not use (8 atoms): 11 s on 4 vCPUs (Intel Xeon).", "r²SCAN+rVV10 single point, 3 runs (8 atoms): from 7 s (6×6×6 k-mesh) to 21 s (192 k-points) on 4 vCPUs, summing to 42 s.", "r²SCAN+rVV10 relaxation, 2 runs (8 atoms): 13 s (5×5×5 k-mesh, 2 steps) and 17 s (75 k-points, 5 steps) on 4 vCPUs (Intel Xeon).", "r²SCAN+rVV10 single point with band energies, 2 runs (8 atoms, 5×5×5 k-mesh): 9 s (bands at 6 k-points) and 37 s (bands at 66 k-points) on 4 vCPUs (Intel Xeon).", "Together these used 8.6 vCPU-minutes."]}}